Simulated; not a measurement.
{"formula": "WMoSe4", "space_group": "P-3m1", "property": "point defect", "of": {"defect": "Mo vacancy"}, "method": {"name": "HSE06 supercell at one k-point, with the atoms held where r²SCAN+rVV10 left them after a search in PBEsol, and corrected for its size", "program": "VASP 6.6.1, with our DFT code for the band gap and the permittivities, and pydefect 0.10.1 for the correction", "known_error": "This sort of defect wasn't checked systematically, but donors' levels deeper than 0.1 eV were 0.3 eV from measured ones on average, and anion vacancies' 0.5 eV."}, "notes": ["Charges from +2 to −4 were calculated, in a supercell of 108 atoms whose images lie 9.9 Å apart. There, at one mean-value k-point, away from Γ, VASP relaxed 46 defect structures with PBEsol, and then, with r²SCAN+rVV10, the best at each charge that the defect held. A relaxation stops, often at its first step in the second functional, once it is predicted to gain under 4 meV more in the first or 8 meV in the second, and that gain is counted. One that runs out of steps may have up to 50 meV left. The size correction (after Kumagai and Oba) uses a static permittivity taken as 6.6 to 15.5 by axis. In our DFT code's perturbation theory with r²SCAN a polar vibration is too near zero in frequency to fix the permittivity, and that vibration is taken as real and very soft.", "Each charge's spin was chosen at a k-point that splits degenerate levels, and in PBEsol unless another came close there, so a higher one may be the true one."], "caution": "Some of these results are doubtful; see the notes after them.", "structure": {"cell": {"a": 3.303, "c": 26.241}, "sites": [["W", "2d", "1/3", "2/3", 0.1252], ["Mo", "2d", "1/3", "2/3", 0.6247], ["Se", "2d", "1/3", "2/3", 0.3121], ["Se", "2d", "1/3", "2/3", 0.4384], ["Se", "2d", "1/3", "2/3", 0.8113], ["Se", "2d", "1/3", "2/3", 0.9382]], "relaxed_in": "r²SCAN+rVV10", "starting_structure": "a calculated one from the Alexandria database"}, "values": {"host_band_gap_eV": 1.38, "stable_charges": null, "transition_levels": [{"charges": "0/-1", "above_valence_band_eV": null, "below_conduction_band_eV": null}, {"charges": "-1/-4", "above_valence_band_eV": null, "below_conduction_band_eV": null}]}, "ground_state": {"method": "r²SCAN+rVV10", "program": "our DFT code", "energy_above_hull_meV_per_atom": 1, "magnetic_order": "none"}, "notes_on_the_results": {"notes": ["VASP then ran HSE06 on four of the defect's structures and on the perfect cell, with the atoms held. Those are the states that were stable in r²SCAN or might become so, and the hybrid hasn't tested any other charge. The valence-band top is the perfect cell's highest level, moved by r²SCAN's step from its k-point to the true top, and the gap of 1.4 eV is HSE06's by our DFT code. These values leave out spin–orbit coupling, which narrows the ground state's gap by 0.04 eV.", "As the Fermi level rises through the gap, the defect's charge seems to go from 0 to −1, then −4. (0/−1) isn't settled, and came out 0.38 eV above the valence-band top and 1.01 eV below the conduction-band bottom. (−1/−4) isn't settled: at a charge of −3, not every starting structure settled in the search for a distortion that traps its hole. Whatever that state's energy, the charges −2 and −4 cross 0.67 eV above the valence-band top and 0.71 eV below the conduction-band bottom. The charge of −1 may not be stable at all, since the state at a charge of −3 may lie lower. No positive state was found to be stable in the gap.", "Counting from the valence-band top, the study from r²SCAN+rVV10's energies, in the same gap, has (0/−1) at 0.33 eV; (−1/−4) unsettled at 0.71 eV.", "At a charge of −4, its 6 nearest Se (at first 2.53 Å away) move by under 0.05 Å on average. At a charge of −1, with three unpaired electrons and 74% of the atoms' spin on four Mo and two Se, its 6 nearest Se (at first 2.53 Å away) move by up to 0.2 Å inwards. At a charge of 0, with two unpaired electrons and 78% of the atoms' spin on four Mo, its 6 nearest Se (at first 2.53 Å away) move by up to 0.3 Å inwards.", "At a charge of −4 a carrier has a wide orbital, which in so small a cell gains up to 0.06 eV too much by exchange with itself, so it may be bound that much less.", "At a charge of −2 or above, the vacancy's holes can bond the anions around it in many ways. So further starting structures brought those anions together, or moved one towards the empty site. The most promising new structures, if any, were also relaxed in r²SCAN+rVV10, and count where it finds them clearly lower. A still lower one isn't ruled out. Not every starting structure settled in the search for a distortion that traps a hole at a charge of −4, so a lower state at a charge of −3 may have been missed.", "These further numbers aren't settled. By HSE06's own states, at 0, −1, −2 and −4, (−1/−4) lies 0.56 eV below the conduction-band bottom. The energy of so spread an electron depends on the cell. At its one k-point, the perfect crystal's lowest empty level lies 0.23 eV above the conduction-band bottom, and the electron gains up to 0.06 eV by exchange with itself.", "In r²SCAN another spin lay about as low at a charge of 0. The hybrid wasn't run with that spin, so such a charge may be more stable than it seems here.", "The remaining notes are on the crystal's structure and ground state.", "At its size, the gap in r²SCAN+rVV10 is typically 20 to 40% too narrow, by our tests, and can be under half the real one."]}, "run_times": {"this_property": ["Our DFT code, r²SCAN single point, 2 runs (12 atoms): 7 s (49 k-points) and 12 s (225 k-points) on 4 vCPUs (AMD EPYC).", "Our DFT code, r²SCAN single point with band energies, 3 runs (12 atoms): from 10 s (49 k-points, bands at 20 k-points) to 14 s (144 k-points, bands at 4 k-points) on 4 vCPUs (AMD EPYC), summing to 38 s.", "Our DFT code, HSE06 single point with band energies (12 atoms, 64 k-points, bands at 2 k-points): 73 s on 16 vCPUs (AMD EPYC).", "Our DFT code, r²SCAN DFPT Γ-point phonons, permittivity and Born charges with their ground state (12 atoms, 144 k-points, further k-points of its own for the field's response): 80 s on 16 vCPUs (AMD EPYC).", "pydefect, finite-size charge corrections, 47 runs: 2 to 5 s each on 4 vCPUs, summing to 2.4 min.", "Its runs, timed or not, include those on the perfect crystal, and the semilocal search for the defect's structures."]}}